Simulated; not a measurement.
{"film": "amorphous Ga–Zn oxide (Ga:Zn = 2:1)", "defect": "one added H", "method": "Plane-wave PAW DFT in VASP 6.6.1, with the potentials In_d, Ga_d_GW, Zn, O and H, at 450 eV, in a periodic amorphous cell of about 72 metal atoms, made self-consistent at the one k-point (¼, ¼, ¼). Each run begins with a rough one in PBEsol, which in a charged cell gives a BRMIX warning, as it starts from neutral atoms. Every run is a single point at a structure that r²SCAN relaxed in our DFT code, in a cell that a learned potential had quenched. A defect's structure is a minimum from a search about one site. It needn't be the lowest there, nor its charge the stable one. The cell has one defect for about 100 O, and a uniform background cancels any charge. Its O are matched to the perfect film's by the least movement, which also names any vacant site, and a distance from the defect is from the nearest of that site and its H. r²SCAN and LAK are meta-GGAs, and HSE06 is a screened hybrid. A shift is a core electron's binding energy, as XPS sees it, less its element's mean in the perfect cell. An initial-state shift has no hole, and is that of the depth of r²SCAN's 1s level, for the metals too. A shift with the hole comes from the cost in total energy of taking an electron from one atom's O 1s, In 3d, Ga 2p or Zn 2p shell and out of the cell, while the valence electrons relax, without spin, and the atoms and the other core electrons are held. That cost less the 1s level's depth is set against its mean over eight O, or two atoms of that metal, drawn at random from the perfect cell, and the difference is added to the initial-state shift. A defect's cell is aligned with the perfect one on the levels of the half of the atoms that lie furthest from the defect. The atoms described are any hydroxyl's O, the nearest metal to any H on metal and, where electrons are trapped, the nearby metal or pair of metals whose spheres gain most s electrons in r²SCAN. Beside an H, those must also match the metals that hold the electrons in our DFT code. If that leaves no O or no metal, the most changed one is added, which is that within 4 Å whose 1s level the defect moves most, up or down. In, Ga and Zn count as bonded to O within 2.65, 2.35 and 2.5 Å, and to H within 2.45, 2.2 and 2.25, and H to O within 1.3.", "film's_making": "The film is modelled by 8 cubic, periodic and stoichiometric cells of 168 atoms, with no surface and no hydrogen of their own. A learned potential cooled each from a melt, at 10 K/ps from 1,900 to 700 K, at no pressure. r²SCAN relaxed the cells to zero pressure, though a cube keeps a shear stress of about 1 GPa, and aged them: it put a vacancy (neutral, and +2) or a proton at each O, or a hydride beside each metal atom, relaxed, undid that and relaxed again, and kept any form that was over 0.04 eV lower with no O–O or metal–metal bond. A wider search can still find lower ones. A sputtered or ALD film isn't made so, and its structure may differ.", "known_errors": "An initial-state shift can have the wrong sign beside a defect: in our first 450 or so defects, r²SCAN's hole added 0.4 to 1.0 eV at a hydroxyl, and took 0.3 to 1.0 eV from a metal with trapped electrons, 0.2 ± 0.1 from a hydride's metal and 0.1 ± 0.2 from an O beside a vacancy. Beside a charged defect that was alone, with no free carriers, the shifts would be roughly 0.2 eV higher for each positive charge and lower for each negative one, which can be 100% of them, and that isn't added. The few drawn atoms leave the zero of the shifts with a hole unsure by about 0.04 eV, or 8% of a shift of 0.5 eV. In five defects' cells, a cutoff of 600 eV or four k-points moved r²SCAN's shifts by at most 0.01 eV, or 2% of their mean size. Between gases, such shifts were within about 5% of those of PySCF with all electrons, though each metal had only two or three gases. No larger cell was tried, and no second code has repeated a film.", "lab_check": "Against hydroxyls' measured O 1s shifts in eight crystalline hydroxides and oxyhydroxides, r²SCAN's were 14% (0.16 eV) off on average, mostly too small, which passes our bar of 25%. LAK's and HSE06's were 12% off. In amorphous InGaZnO₄, ZnGa₂O₄ and ZnAl₂O₄, seven separations of O 1s from a metal's line, less the same in that metal's own oxide, were 92% (0.23 eV) off in r²SCAN, which misses that bar, though the sources themselves scatter by 0.1 to 0.3 eV. The shifts of metal–metal bonds in GaSe and InSe had the right sign and were 33% too small, but are too few for a test. No shift at a vacancy or a hydride was checked.", "series": "XPS shifts: added H atoms in amorphous Ga–Zn oxide (Ga:Zn = 2:1)", "cell": {"name": "cell 6, site 108", "atoms_with_no_defect": "Ga48 Zn24 O96", "side_Å": 12.84, "film's_density_g/cm³": 5.08}, "charge": "+1", "hydrogen_is": "a hydroxyl", "atoms_within_4_Å_of_the_defect_or_described_below,_by_their_numbers_in_this_cell,_xyz_in_Å": "H 168: 0.00 0.00 0.00; O 108: -0.40 0.76 -0.47; O 156: 0.14 -1.58 1.17; Ga 9: 0.79 2.22 -0.49; Zn 56: -0.74 0.01 -2.32; Ga 34: -1.26 -0.83 2.14; O 125: 0.88 -1.07 -2.35; O 139: 2.33 1.30 -0.96; O 147: -2.66 0.17 1.31; Ga 14: 0.22 -3.13 0.18; O 167: -2.65 -0.36 -1.88; Ga 12: 2.47 -0.15 -2.15; Ga 13: -3.25 0.64 -0.43; O 149: -0.88 -3.05 -1.30; O 140: -0.67 0.38 3.38; O 92: 3.01 -1.42 1.28; Zn 54: 1.69 -1.89 2.51; O 152: 0.82 3.37 0.88; O 105: -0.19 3.11 -1.86; Zn 58: -2.62 -2.43 -1.64; Ga 17: 0.48 -2.88 -2.64", "atoms": [{"line": "O 1s of atom 108", "is": "a hydroxyl's O", "neighbours_(and_how_many_O_each_metal_has)": "Ga at 1.88 Å (4 O), Zn at 2.02 Å (4 O); H at 0.980 Å", "from_the_defect_Å": 0.98, "in_the_perfect_film": "Ga at 1.83 Å (4 O), Zn at 1.93 Å (4 O), Ga at 2.10 Å (5 O)", "moved_from_there_Å": 0.51, "initial-state_shift_in_r²SCAN_eV": 0.95, "of_which_the_change_from_the_perfect_film_eV": 1.39, "shift_with_the_hole_eV": {"r²SCAN": 1.56, "LAK": 1.68, "HSE06": 1.6}}, {"line": "Zn 2p of atom 56", "is": "the most changed metal within 4 Å", "neighbours": "O at 1.95, 1.99, 2.01 and 2.02 Å; nearest metal Zn at 2.94 Å", "from_the_defect_Å": 2.43, "in_the_perfect_film": "O at 1.93, 1.95, 2.01 and 2.05 Å; nearest metal Ga at 2.93 Å", "moved_from_there_Å": 0.04, "initial-state_shift_in_r²SCAN_eV": 0.7, "of_which_the_change_from_the_perfect_film_eV": 0.4, "shift_with_the_hole_eV": {"r²SCAN": 0.78, "LAK": 0.84, "HSE06": 0.83}}], "other_atoms_within_4_Å": {"columns": "the atom (and its neighbours), its distance from the defect in Å, its initial-state shift in r²SCAN, and the change in that from the perfect film, in eV", "rows": ["O 156 (Ga2Zn) 1.97 0.50 0.25", "Ga 9 (4 O) 2.41 0.33 0.31", "Ga 34 (4 O) 2.62 0.06 0.15", "O 125 (Ga2Zn) 2.72 0.14 0.04", "O 139 (Ga3) 2.83 0.63 0.00", "O 147 (Ga3) 2.97 0.74 0.28", "Ga 14 (4 O) 3.14 0.29 0.13", "O 167 (GaZn3) 3.27 0.59 0.45", "Ga 12 (4 O) 3.28 0.05 0.01", "Ga 13 (4 O, was 5 O) 3.34 0.60 0.34", "O 149 (Ga2Zn) 3.43 0.30 0.02", "O 140 (Ga2Zn) 3.47 -0.11 0.09", "O 92 (Zn3) 3.56 -0.96 -0.01", "Zn 54 (4 O) 3.57 -0.01 0.20", "O 152 (GaZn2) 3.58 -0.20 0.14", "O 105 (Ga3) 3.63 0.86 0.44", "Zn 58 (4 O) 3.93 0.30 0.15", "Ga 17 (5 O, was 4 O) 3.94 0.16 0.03"]}, "initial-state_shifts_in_r²SCAN_of_the_cell's_95_O_other_than_a_hydroxyl's": {"mean_change_from_the_perfect_film_of_the_10_within_4_Å_eV": 0.17, "greatest_eV": {"here": 0.89, "at_the_same_sites_in_the_perfect_film": 0.83}, "number_over_+0.8_eV": {"here": 4, "at_the_same_sites_in_the_perfect_film": 2}}, "rough_addition_to_the_shifts_beside_the_defect_if_it_were_alone,_with_no_background_or_free_carriers,_as_a_point_charge_in_the_film's_calculated_static_permittivity_eV": 0.25, "mean_seconds_for_one_hole_on_16_vCPUs,_with_the_last_two_starting_from_r²SCAN's_orbitals": {"the start in PBEsol": 238, "r²SCAN": 284, "LAK": 308, "HSE06": 2380}, "run_times": ["r²SCAN ground state, with core levels and field gradients, in VASP, 2 runs (168 to 169 atoms): 411 to 427 s each on 16 vCPUs (AMD EPYC, Intel Xeon).", "single points with a core hole in r²SCAN, then LAK, then HSE06, in VASP, 2 runs (169 atoms): 3,018 to 3,406 s each on 16 vCPUs (AMD EPYC).", "LAK ground state, with core levels and field gradients, in VASP (169 atoms): 640 s on 16 vCPUs (AMD EPYC).", "HSE06 ground state, with core levels and field gradients, in VASP (169 atoms): 3,151 s on 16 vCPUs (AMD EPYC)."]}